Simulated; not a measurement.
{"formula": "Y6MgSi2S14", "space_group": "P3", "property": "second-order optical susceptibility", "method": {"name": "r²SCAN perturbation theory to third order, for the electrons at low frequency with the ions held", "program": "The DFT code, with our own scripts for the figures over directions", "known_error": "In our tests on 17 crystals with gaps over 1.5 eV in r²SCAN, a main entry was typically 15% from the one measured with infrared light and at worst 3 times it, in NaNO₂, and small entries were far rougher."}, "notes": ["The response has local fields but no excitons, and keeps r²SCAN's own gap, which is about 2.5 eV on its k-mesh, though a mesh can miss the band edges.", "d is half of χ⁽²⁾, in Voigt's notation with x along a and z along c. Symmetry, and Kleinman's at low frequency, gives the entries that aren't listed, and all change sign in the inverted crystal.", "A powder's d is Kurtz and Perry's root mean square over orientations, which ignores phase matching. The largest d is a size, without its sign.", "The remaining notes are on the crystal's structure and ground state.", "The gap in r²SCAN is typically 20 to 30% too narrow, by our tests."], "values": {"powder_d_pm_per_V": 1.72, "largest_d_with_pump_and_harmonic_polarised_alike_pm_per_V": 3.86, "light_polarised_for_that_d": "along c", "d_pm_per_V": {"d33": -3.86, "d22": -0.23, "d11": -0.2, "d31": -0.18}, "refractive_indices_for_light_polarised": {"across c": 2.524, "along c": 2.538}, "miller_ratio_pm_per_V": 0.011}, "structure": {"cell": {"a": 9.882, "c": 5.663}, "sites": [["Y", "3d", 0.1291, 0.3574, 0], ["Y", "3d", 0.3589, 0.2297, 0.5063], ["Mg", "1a", 0, 0, 0.282], ["Si", "1b", "1/3", "2/3", 0.4109], ["Si", "1c", "2/3", "1/3", 0.9195], ["S", "1b", "1/3", "2/3", 0.7812], ["S", "1c", "2/3", "1/3", 0.2891], ["S", "3d", 0.0905, 0.2504, 0.5258], ["S", "3d", 0.107, 0.5846, 0.2632], ["S", "3d", 0.2502, 0.1575, 0.0425], ["S", "3d", 0.5222, 0.1073, 0.77]], "relaxed_in": "r²SCAN", "starting_structure": "a calculated one from the Materials Project"}, "ground_state": {"method": "r²SCAN", "program": "dft", "energy_above_hull_meV_per_atom": 0, "magnetic_order": "none"}, "notes_on_the_results": {"notes": ["Miller's ratio is the powder's d over the cube of the mean linear susceptibility. The run bounds its own numerical error at 0.02 pm/V in an entry of d."]}, "run_times": {"this_property": ["r²SCAN DFPT Raman tensors and χ⁽²⁾ with their ground state (23 atoms, 36 k-points, 45-point k-mesh for the density and further k-points of its own for the field's response): 3.9 min on 16 vCPUs (Intel Xeon)."]}}